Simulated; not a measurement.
{"formula": "VCrNiPt", "space_group": "Pmmm", "property": "optical response and colour of a metal", "method": {"name": "r²SCAN", "program": "dft", "known_error": "In our tests on 21 metals, its reflectance near 633 nm missed the measured one by 4 percentage points in the median, but by 19 to 28 in copper, TiN and AuAl₂, and in an earlier test by 38 in VN."}, "notes": ["The spectrum is that of independent particles, without local fields or spin–orbit coupling. The free electrons' damping isn't calculated, but taken as 0.1 eV. The transitions between bands are smeared by 0.1 eV, and their lifetimes, which would smooth peaks and dips, are left out.", "A reflectance is a flat surface's at normal incidence, and the colour is that of its mirror reflection in daylight. They and ε are means over polarisations. The film is free-standing and has that mean ε, and the sunlight is AM1.5G. The sphere is far smaller than the wavelength, and a value for a range is a mean over photon energy.", "These are the figures of the magnetic order that is given, and can change much with that order. The plasma energy and colour can be far off if the moments are false.", "The lowest plasmon is taken as the first energy at which ε₁ rises through zero with an ε₂ under 2, or under 5 if that zero is sharp. The strongest peak of energy loss can lie far higher. Over 8 eV ε₁ often grazes zero, so the plasmon can be many eV wide, and another zero could have counted. Its energy hasn't been tested against measurement.", "The remaining notes are on the crystal's structure and ground state.", "r²SCAN puts the magnetic metals Cr, Fe and Co too low in energy beside many of their compounds, so one that has been made can seem unstable, most of all where that element is among its competing phases.", "r²SCAN can give a metal moments that are too large, or that the real one lacks, and can choose the wrong order."], "structure": {"cell": {"a": 3.687, "b": 3.721, "c": 3.801}, "sites": [["V", "1a", 0, 0, 0], ["Cr", "1f", 0.5, 0.5, 0], ["Ni", "1g", 0, 0.5, 0.5], ["Pt", "1d", 0.5, 0, 0.5]], "relaxed_in": "r²SCAN", "starting_structure": "a calculated one from the Alexandria database"}, "values": {"unscreened_plasma_energy_of_free_electrons_eV": 4.5, "least_unscreened_plasma_energy_over_polarisations_eV": 3.91, "polarisation_of_plasmon_and_onset": "along c", "lowest_plasmon_eV": 12.0, "interband_onset_eV": null, "reflectance_percent": {"450 nm": 63, "550 nm": 62, "633 nm": 60, "650 nm": 59}, "permittivity_at_633_nm": {"ε1": 8.2, "ε2": 36}, "interband_ε2": {"0.5 eV": 46, "0.75 eV": 40, "1 eV": 43, "1.25 eV": 38, "1.5 eV": 31, "2 eV": 35, "3 eV": 24, "5 eV": 6.9}, "colour_CIELAB": {"L*": 82, "a*": 0, "b*": -1, "C*": 1}, "sunlight_absorbed_by_an_opaque_piece_percent": 38, "daylight_through_a_10_nm_film_percent": 11, "width_of_hyperbolic_range_eV": 0.0, "absorption_of_a_small_sphere_in_water_um2_per_um3": {"400 to 700 nm": 8.5, "700 to 1350 nm": 3.8}, "mean_interband_ε2_from_800_to_2500_nm": 39}, "ground_state": {"method": "r²SCAN", "program": "dft", "energy_above_hull_meV_per_atom": 52, "magnetic_order": "ferrimagnetic"}, "notes_on_the_results": {"notes": ["The free electrons' plasma energy is 4.50 eV (4.1 along a, 3.9 along b and 5.3 along c). The plasmon is given for light polarised along c, where the crystal conducts best. That polarisation's ε₁ first rises through zero at 1.37 eV, but with an ε₂ of 25 that is too damped to count as a plasmon. The lowest zero that is sharp, or has little loss, is the plasmon at 12.00 eV.", "Up to 8 eV, the mean ε₂ of the transitions between bands has a local peak of 36 at 2.1 eV. For light polarised along c, the ε₂ of the transitions between bands is already over 1 at 0.3 eV, the lowest energy that is looked at, so no onset is given. A clear window, in which it stays under 1 just above the plasmon, is looked for only where the plasmon lies under 5 eV.", "At 633 nm, depending on the polarisation, it reflects 62% along a, 59% along b and 58% along c, a contrast of 4 points.", "The absorption of a small sphere of it in water has no strong, clear peak between 0.5 and 5 eV, but rises to 72 μm² per μm³ by 5 eV. The sphere's plasmon needs ε₁ near −3.5 and a small ε₂.", "From 0.53 eV to 1.37 eV, ε₁ is negative for one polarisation and positive for another, and that is the widest of several such stretches. But to count as hyperbolic it has to be larger in size than ε₂ in both, and no such range is 0.05 eV wide. Within that stretch it comes nearest at 0.80 eV, where ε is 16 + 39i along a, 20 + 48i along b and −20 + 47i along c."]}, "run_times": {"this_property": ["r²SCAN single point with independent-particle optics (4 atoms, 4,056 k-points, 2,028-point k-mesh for the optics, 71 bands, k·p interpolation between the k-points, spin-polarised): 63 s on 16 vCPUs (AMD EPYC)."]}}